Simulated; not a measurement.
{"formula": "PdCu5Ge2", "space_group": "Pbam", "property": "plasma frequency and Fermi velocity", "method": {"name": "r²SCAN", "program": "The DFT code and BoltzTraP2 26.3.1", "known_error": "In our tests on 28 metals, its plasma frequencies missed the measured ones by 13% in the median and were mostly too high, most of all in the magnets Fe and FeSn, at 1.7 and 2.6 times the measured."}, "notes": ["BoltzTraP2 interpolated the bands from 3133 irreducible k-points. The sums over the Fermi surface are at 300 K, without spin–orbit coupling. The plasma frequency is Drude's, unscreened. All electrons are taken to have one mean free path λ, which isn't calculated. Correlations that make electrons heavier are left out."], "structure": {"cell": {"a": 5.288, "b": 10.54, "c": 3.679}, "sites": [["Pd", "2a", 0, 0, 0], ["Cu", "2c", 0, 0.5, 0], ["Cu", "4g", 0.0077, 0.2538, 0], ["Cu", "4h", 0.2368, 0.6315, 0.5], ["Ge", "4h", 0.2488, 0.876, 0.5]], "relaxed_in": "r²SCAN", "starting_structure": "a calculated one from the Alexandria database"}, "values": {"plasma_frequency_eV": 6.61, "rms_fermi_velocity_1e5_m_per_s": 7.98, "resistivity_times_mean_free_path_1e-16_ohm_m2": 9.34, "lowest_plasma_frequency_eV": 6.27, "highest_plasma_frequency_eV": 6.84, "resistivity_times_mean_free_path_along_best_axis_1e-16_ohm_m2": 8.53, "resistivity_times_mean_free_path_along_worst_axis_1e-16_ohm_m2": 10.2}, "ground_state": {"method": "r²SCAN", "program": "dft", "energy_above_hull_meV_per_atom": 61, "magnetic_order": "none"}, "notes_on_the_results": {"notes": ["The plasma frequency is 6.84 eV along a, 6.69 along c and 6.27 along b, with a root mean square of 6.61. On their own k-mesh, these sums have 0.34 states per eV and atom at the Fermi level.", "The resistivity times λ is 8.53 × 10⁻¹⁶ Ω m² along a, 9.45 along c and 10.2 along b, with a harmonic mean of 9.34."]}, "run_times": {"this_property": ["r²SCAN single point with band energies, 14 runs (16 atoms, 216 k-points): from 20 s (bands at 80 k-points) to 1.7 min (bands at 627 k-points) on 16 vCPUs (Intel Xeon), summing to 15 min.", "BoltzTraP2, band interpolation and Boltzmann transport, 5 runs (16 atoms, 8 bands): from 8 s (183 irreducible k-points) to 65 s (3,133 irreducible k-points) on 4 vCPUs (AMD EPYC), summing to 1.8 min.", "Together these used 4.1 vCPU-hours."]}}